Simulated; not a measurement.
{"formula": "KReBr6", "space_group": "C2/c", "property": "magnetic ground state among collinear orders", "method": {"name": "r²SCAN+rVV10", "program": "dft", "known_error": "On oxides and halides that come out as metals without a U in our tests, it told rightly whether a magnet has a net moment or is an antiferromagnet in 25 of 44, and gave moments to 32 of 38 that have no magnetic order. Its competing phases and elements may have used any of our builds. Put on one zero, their energies agreed within 0.13 meV per atom in nine of ten, but about one magnetic run in fifty ended in another state."}, "notes": ["The moments are spins alone, and a site's is that within a sphere whose radius is about 0.4 of its atom's shortest bond. That holds only a third to three quarters of a 4d or 5d ion's spin.", "A label such as Br3 counts that element's sites, in the structure's order.", "The values with spin–orbit coupling rest on a further run, with no atom moved and the spins started along c. All the others leave it out.", "The polarisation is averaged over about 0.1 eV.", "Without a U, r²SCAN+rVV10 can turn an insulating oxide or halide with moments into a metal.", "The magnetic orders were compared without spin–orbit coupling, which is strong on Re, and can change which is lowest.", "r²SCAN+rVV10 can give a metal moments that are too large, or that the real one lacks, and can choose the wrong order."], "caution": "Some of these results are doubtful; see the notes after them.", "structure": {"cell": {"a": 9.917, "b": 8.54, "c": 11.557, "beta": 96.76}, "sites": [["K", "4e", 0, 0.5102, 0.25], ["Re", "4c", 0.25, 0.25, 0], ["Br", "8f", 0.0207, 0.1689, 0.9174], ["Br", "8f", 0.1788, 0.4717, 0.5082], ["Br", "8f", 0.1887, 0.2009, 0.2013]], "relaxed_in": "r²SCAN+rVV10", "starting_structure": "a calculated one from the Alexandria database"}, "values": {"magnetic_order": "ferromagnetic", "kind_of_order_is_decided_in_this_method": false, "net_moment_μB_per_formula_unit": 2.0, "magnetisation_T": 0.096, "site_moments_μB": {"Re": 1.41, "Br3": 0.04}, "spin_polarisation_at_fermi_level_percent": 100, "whole_band_gap_of_the_insulating_spin_eV": 1.42, "with_spin_orbit": {"sizes_of_spin_moments_μB": {"Re": 1.36}, "net_spin_moment_μB_per_formula_unit": 1.94}, "without_it_on_the_same_k_points": {"sizes_of_spin_moments_μB": {"Re": 1.41}, "net_spin_moment_μB_per_formula_unit": 2.0}, "list_of_orders": [{"order": "parallel spins", "energy_meV_per_magnetic_atom": 0}, {"order": "spins opposed in none of the Re–Re pairs at 6.54 Å and half at 7.16 Å", "energy_meV_per_magnetic_atom": 2.7}, {"order": "spins opposed in none of the Re–Re pairs at 6.54 Å and all at 7.16 Å", "energy_meV_per_magnetic_atom": 8.5}, {"order": "spins opposed in 1/4 of the Re–Re pairs at 6.54 Å and none at 7.16 Å", "energy_meV_per_magnetic_atom": 14.8}, {"order": "spins opposed in all of the Re–Re pairs at 6.54 Å and none at 7.16 Å", "energy_meV_per_magnetic_atom": 53}]}, "ground_state": {"method": "r²SCAN+rVV10", "program": "dft", "energy_above_hull_meV_per_atom": 16}, "notes_on_the_results": {"notes": ["By their coarse meshes of k-points, the list's energies can be several meV off.", "The magnetic order is undecided, since the lowest states are too close to rank with confidence. One of them has opposed spins and no net moment, and the values are for another.", "This is the lowest state found from 16 collinear starts. The list's distances and energies, per Re, are from rougher runs with fewer k-points, on the structure relaxed from parallel spins. With the full k-points, and relaxed only where that promised a gain, the best other state of short period (spins opposed in none of the pairs at 6.54 Å and all at 7.16 Å) lies 7.4 meV per Re higher. An order that turns over less often, as with two layers up and two down, or unevenly, as with one spin in four, lies closer to parallel spins, at +3.0 meV per Re with the full k-points, but isn't counted as the best other state. The list leaves out further states, from +19.8 up.", "It is a half-metal, with its gap in the minority spin."]}}